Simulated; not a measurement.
{"formula": "Zn4MnSe4S", "space_group": "Imm2", "property": "piezoelectric response", "method": {"name": "r²SCAN, from the Berry phases and stresses of strained cells, the Born charges and the vibrations at Γ, at 0 K, with those charges from Berry phases, and with the electronic permittivity in PBEsol+U (U = 3.9 eV on Mn), in its magnetic order and averaged over that order's domains", "program": "dft", "known_error": "In our tests of r²SCAN on three crystals like wurtzite, d₃₃ was 2 to 20% from the measured one, and a soft crystal's coefficients, or those whose electrons' and atoms' parts largely cancel, can be much further off; none of those tests was on a magnet."}, "notes": ["The coefficients are the independent ones of one structural domain, in Voigt's notation, with x along a and y in the plane of a and b. e is for a held strain, and d for a free crystal. Both change sign in the inverted crystal.", "The remaining notes are on the crystal's structure and ground state.", "r²SCAN can choose the wrong magnetic order, or give one to a crystal that really has none."], "caution": "Some of these results are doubtful; see the notes after them.", "structure": {"cell": {"a": 3.992, "b": 19.918, "c": 5.66}, "sites": [["Zn", "4d", 0, 0.2011, 0], ["Zn", "4d", 0, 0.4024, 0.0028], ["Mn", "2a", 0, 0, 0.0317], ["Se", "4d", 0, 0.1, 0.7536], ["Se", "4d", 0, 0.3017, 0.7516], ["S", "2b", 0, 0.5, 0.7696]], "relaxed_in": "r²SCAN", "starting_structure": "a calculated one, made by putting other elements into a structure from the Materials Project or the Crystallography Open Database and relaxing it with the learned potential PET-OMat"}, "values": {"largest_longitudinal_e_C_per_m2": 0.07, "largest_longitudinal_d_pC_per_N": 0.9, "largest_shear_d_pC_per_N": 2.0, "size_of_hydrostatic_d_pC_per_N": 0.1, "largest_longitudinal_g_mV_m_per_N": 10.8, "largest_thickness_coupling_k2_percent": 0.0, "largest_shear_thickness_coupling_k2_percent": 0.2, "largest_clamped_film_e31f_C_per_m2": 0.07, "largest_harvesting_figure_GPa": 0.06, "e_C_per_m2": {"e15": 0.04, "e24": -0.07, "e31": 0.04, "e32": -0.03, "e33": 0.0}, "d_pC_per_N": {"d15": 1.0, "d24": -2.0, "d31": 0.6, "d32": -0.4, "d33": -0.1}, "elastic_constants_GPa": {"C11": 108, "C12": 32.3, "C13": 53.8, "C22": 107, "C23": 53.5, "C33": 87.7, "C44": 36.7, "C55": 37.1, "C66": 16.4}}, "ground_state": {"method": "r²SCAN", "program": "dft", "energy_above_hull_meV_per_atom": 13, "magnetic_order": "antiferromagnetic"}, "notes_on_the_results": {"notes": ["Those differ slightly, which adds to the error of any difference between the runs, and can by itself fail a check.", "Perturbation theory here doesn't take r²SCAN with spin, so the electronic permittivity, on which k² and g rest in part, is PBEsol+U's. HSE06 gave no electronic permittivity. The response to a field didn't converge with the k-points of our usual mesh, and no finer one was run. So PBEsol stood in for HSE06, with a U of 3.9 eV on Mn. In our tests PBEsol+U's value was 8 to 34% above HSE06's in seven magnets, and 81% in one with a narrow gap, so it doesn't compare well with another crystal's in HSE06.", "The longitudinal e is largest in size along (x, y, z) = (0.00, 0.82, 0.57), at −0.07 C/m². Of that, +0.79 comes from the electrons with the atoms held, and −0.86 from the atoms' shifts.", "A plate's most nearly longitudinal thickness vibration has a coupling k² of under 0.1%, however the plate is cut. A shear thickness vibration's k² is up to 0.2%, with the normal along b. Its motion is along (x, y, z) = (0.00, 0.00, 1.00), with an e of 0.08 C/m² in size and a stiffness at zero field of 36.7 GPa. The static permittivity along that normal is 9.8.", "In a film that its substrate holds in the plane, the transverse coefficient e₃₁,f, which is the charge on its faces for a stretch in the plane, is up to 0.07 C/m² in size, with the film's normal along (x, y, z) = (0.00, 0.79, 0.61). With that normal, e₃₁,f is +0.07 C/m² for a stretch along (x, y, z) = (0.00, −0.61, 0.79), against +0.05 for one across that. Of the +0.07, −0.65 comes from the electrons with the atoms held, and +0.72 from the atoms' shifts. The harvesting figure e₃₁,f²/ε is up to 0.06 GPa, with the normal along (x, y, z) = (0.00, 0.79, 0.61), where the film's relative permittivity is 9.9.", "In size, the largest longitudinal d is 0.9 pC/N, along (x, y, z) = (0.00, 0.81, 0.59). The largest voltage coefficient g of a plate with electrodes on its faces, which is d over the free crystal's permittivity, both along its normal, is 10.8 mV m/N, along (x, y, z) = (0.00, 0.81, 0.59). The largest shear coefficient of any cut is 2.0 pC/N in size, with the field along b, and the shear in a plane that contains the field. The hydrostatic coefficient, which is the polarisation that an equal pressure on all sides gives, is 0.1 pC/N in size. For a field along the polar axis, in whichever sense gives the larger result, the least of the three principal strain coefficients is −0.4 pC/N. That is no further from zero than its error of 0.8 pC/N, so its sign isn't settled.", "No total e here reaches 0.1 C/m², and two programs' values can differ by 0.02 C/m², so e and the figures that follow from it are rough.", "For comparison, the crystal was relaxed again and calculated wholly in PBEsol, with a U of 3.9 eV on Mn. Its volume there is 0.9% smaller. Its gap on the k-mesh is then 1.51 eV. That gives a largest longitudinal e of 0.08 C/m² and d of 1.2 pC/N. That relaxation, and any run in PBEsol with phonons or Berry phases, count in this record's times, but not in its values.", "The remaining notes are on the crystal's structure and ground state.", "Without a U, the gap in r²SCAN of a compound with moments on an open d shell can be several times too narrow."]}, "run_times": {"this_property": ["r²SCAN finite-difference Γ-point phonons with their ground state (20 atoms, 36 k-points, spin-polarised): 7.5 min on 16 vCPUs (AMD EPYC).", "r²SCAN single point with Berry-phase polarisation, 40 runs (20 atoms, 100 k-points, spin-polarised): 17 s to 4.2 min each on 16 vCPUs, summing to 63 min.", "HSE06 single point (20 atoms, 15 k-points, spin-polarised): 2.0 min on 16 vCPUs (Intel Xeon).", "HSE06 DFPT permittivity and Born charges with their ground state (20 atoms, 15 k-points, spin-polarised): 35 min on 32 vCPUs (Intel Xeon).", "PBEsol+U single point (20 atoms, 24 k-points, spin-polarised): 24 s on 4 vCPUs (AMD EPYC).", "PBEsol+U single point, 2 runs (20 atoms, 100 k-points, spin-polarised): 21 to 25 s each on 16 vCPUs (AMD EPYC).", "PBEsol+U single point with band energies, 4 runs (20 atoms, 100 k-points, spin-polarised): from 17 s (bands at 16 k-points) to 50 s (bands at 57 k-points) on 16 vCPUs (AMD EPYC), summing to 2.2 min.", "PBEsol+U DFPT permittivity and Born charges with their ground state (20 atoms, 15 k-points, spin-polarised): 5.2 min on 16 vCPUs (Intel Xeon).", "PBEsol+U DFPT permittivity and Born charges with their ground state (20 atoms, 64 k-points, 128-point k-mesh for the density and further k-points of its own for the field's response, spin-polarised): 3.8 min on 32 vCPUs (Intel Xeon).", "PBEsol+U relaxation (20 atoms, 24 k-points, spin-polarised, 5 steps): 16 s on 16 vCPUs (AMD EPYC).", "PBEsol+U DFPT Γ-point phonons, permittivity and Born charges with their ground state (20 atoms, 36 k-points, spin-polarised): 2.3 h on 16 vCPUs (Intel Xeon).", "PBEsol+U single point with Berry-phase polarisation, 9 runs (20 atoms, 180 k-points, spin-polarised): 30 s to 2.7 min each on 16 vCPUs (Intel Xeon), summing to 11 min.", "Together these used 82 vCPU-hours."]}}